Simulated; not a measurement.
{"step": "acac* + N2H4* → Hacac* + NH2NH*", "abbreviations": {"Hacac": "acetylacetone (enol), C5H8O2", "acac": "acetylacetonate, C5H7O2"}, "face": "Mo(110)", "about": "Part of a network of reactions for the thermal atomic layer deposition of Mo on itself. The slab was cut from the crystal at rev-vdW-DF2's lattice (a = 3.149 Å), and is 6.7 Å thick, with its lowest 50% of atoms held. In rev-vdW-DF2's tests of this slab with Cl, CO and an adatom, a finer k-mesh than the energies' moved an energy of adsorption by up to 0.03 eV (1.5%), a wider cell (where the site was the same) by 0.02 eV (0.8%), and more held layers by 0.02 eV (0.9%), where the percentages are of those energies' mean size. ", "method": "Plane-wave PAW DFT in our DFT code. rev-vdW-DF2 made the structures and vibrations, from starts that learned potentials proposed, and r²SCAN+rVV10, optB88-vdW and RPBE are single points on those structures. optB88-vdW is close kin to rev-vdW-DF2, so their agreement shows little, and RPBE has no dispersion, so it binds large fragments too weakly. A star marks what is adsorbed. Each fragment is alone in its cell on a clean face, where a film that grows is crowded and rough. Energies are electronic, with no zero-point energy unless they say so. The slab is Mo64, with its lowest 32 atoms held, in a cell of 1.12 nm² by 25 Å, with a dipole correction. Its k-mesh is 2×2 shifted for structures and 3×3 for energies, which are extrapolated from a Gaussian smearing of 0.2 eV. Each energy had a search for lower electronic states. rev-vdW-DF2's also tested for a magnet, and the other methods have spin only where it found one. Wavenumbers are with the slab held still, so by the reduced mass the stretch of a bond to one of its atoms is too low, by up to about half where that atom is much the lighter. Reactants and products are each at their lowest found, and apart, from runs that aren't among those timed here. Atoms count as bonded within 1.22 times the sum of their covalent radii plus 0.1 Å, and hollows of different stacking aren't told apart.", "search": "The learned potential PET-MAD began 18 scans and 40 guesses with the bonds half made, and refined the lowest, which it also tried at 24 other places. Another learned potential climbed from 32 copies of the lowest tops. DFT tried 2 of the lowest paths, and a lower one may exist. Moves between sites and conformers are taken to be faster than the step. One calculator jumped between all these structures, which is the likely cause of any warning on its trajectory's energy.", "known_errors": ["Against 15 barriers of small molecules on Ru, Rh, Ir and NiAl, derived from measurements (three are those of functionals that match molecular beams, one of them RPBE), the mean absolute error was 0.41 eV (46% of the mean size) in rev-vdW-DF2, 0.50 (55%) in r²SCAN+rVV10, 0.35 (39%) in optB88-vdW and 0.16 (18%) in RPBE. On average rev-vdW-DF2 put the 7 from the gas 0.56 eV (77%) too low, the 5 splittings on the surface 0.29 eV (31%) too low and the 3 recombinations 0.28 eV (22%) too high. In rev-vdW-DF2, 29 differences between them of over 0.2 eV (0.87 on average) were 58% off, and 86% had the right sign. So rev-vdW-DF2 missed our pass mark (0.2 eV and 25%, with differences under 50% off and 85% right in sign). RPBE met it. Trends between faces are barely tested. No measured case had a halogen, a precursor or a large ligand, or was on Mo or a silicide.", "A random 162 steps were searched again on PET-MAD alone, about three times as hard and from another seed. In rev-vdW-DF2 its top was over 0.1 eV lower (about 14% of a typical barrier) in 24, and that much higher in 11. Only 10 of the lower ones were converged saddles that lead to the products, and those were at most 0.5 eV lower.", "As a test of the program alone, VASP made r²SCAN+rVV10 single points on the same structures for 1099 steps of smaller fragments without spin. Its barriers differed from our DFT code's by a mean 0.004 eV (0.6% of their mean size), and by at most 0.03."], "outcome": "The top is a saddle that was converged on DFT's forces, with a negative curvature along its mode. DFT relaxations from its two sides gave the structures before and after it. Those could stop at 0.05 eV/Å, so either may be a shelf and no true minimum.", "top_above_the_reactants_eV": {"rev-vdW-DF2": 0.78, "r²SCAN+rVV10": 0.81, "optB88-vdW": 0.78, "RPBE": 0.88, "range": "0.10 eV, 12% of their mean size (0.03 eV without RPBE)"}, "reaction_energy_eV": {"rev-vdW-DF2": -0.02, "r²SCAN+rVV10": -0.05, "optB88-vdW": 0.11, "RPBE": 0.14, "range": "0.19 eV, of values near zero (0.16 eV without RPBE)", "signs": "differ"}, "rates": {"about": "By transition-state theory, at kT/h over the highest in free energy of the top and the two sides, with no tunnelling, diffusion or count of equivalent paths. Where two fragments meet, a constant is per site, and is to be multiplied by both coverages. The adsorbate's atoms vibrate harmonically on a rigid slab, with imaginary modes and those under 50 cm⁻¹ raised to that, which understates the entropy of what is loosely bound.", "°C": [200, 300, 400], "forward": {"rev-vdW-DF2_zero_point_change_to_the_top_eV": -0.06, "rev-vdW-DF2_prefactor_over_the_top_at_300_°C_per_s": "1.3e+12", "log10_rate_constant_per_s": {"rev-vdW-DF2": [4.4, 5.8, 6.8], "r²SCAN+rVV10": [4.1, 5.5, 6.5], "optB88-vdW": [4.4, 5.8, 6.8], "RPBE": [3.3, 4.9, 6.0], "range": [1.1, 0.9, 0.8], "range_without_RPBE": [0.3, 0.3, 0.3]}}, "backward": {"rev-vdW-DF2_zero_point_change_to_the_top_eV": -0.01, "rev-vdW-DF2_prefactor_over_the_top_at_300_°C_per_s": "1.5e+13", "log10_rate_constant_per_s": {"rev-vdW-DF2": [4.7, 6.2, 7.3], "r²SCAN+rVV10": [4.0, 5.7, 6.9], "optB88-vdW": [6.1, 7.4, 8.3], "RPBE": [5.3, 6.7, 7.8], "range": [2.1, 1.7, 1.4], "range_without_RPBE": [2.1, 1.7, 1.4]}}}, "in_rev-vdW-DF2": {"apart": {"acac*": "C to 1 Mo (×2); O to 2 Mo (×2); C to 2 Mo", "N2H4*": "N to 1 Mo (×2)", "Hacac*": "H to 1 Mo (×2); C to 2 Mo (×2); O to 1 Mo (×2); C to 1 Mo (×2)", "NH2NH*": "N to 2 Mo; N to 1 Mo"}, "along_the_path": {"before": {"eV_against_the_top_on_the_structures_mesh": -0.99, "parting_N15–H17_Å": 1.04, "forming_O6–H17_Å": 1.91, "bonded": "C to 1 Mo (×2); O to 2 Mo (×2); C to 2 Mo; N to 1 Mo (×2)"}, "top": {"eV_against_the_top_on_the_structures_mesh": 0.0, "parting_N15–H17_Å": 2.73, "forming_O6–H17_Å": 0.99, "bonded": "C to 1 Mo (×2); O to 2 Mo (×2); C to 2 Mo; N to 1 Mo (×2)"}, "after": {"eV_against_the_top_on_the_structures_mesh": -0.48, "parting_N15–H17_Å": 3.76, "forming_O6–H17_Å": 0.99, "bonded": "C to 1 Mo (×2); O to 2 Mo (×2); C to 2 Mo; N to 2 Mo; N to 1 Mo"}}, "at_the_top": {"bonds_to_the_slab_Å": {"C5–Mo(s)": [2.17], "O6–Mo(s)": [2.3, 2.38], "C7–Mo(s)": [2.44, 2.51], "C9–Mo(s)": [2.27], "O14–Mo(s)": [2.12, 2.22], "N15–Mo(s)": [2.06], "N18–Mo(s)": [2.24]}, "own_bonds_Å": {"C1–C5": 1.51, "C5–O6": 1.49, "C5–C7": 1.48, "C7–C9": 1.47, "C9–C10": 1.51, "C9–O14": 1.42, "N15–N18": 1.45}, "bader_charge_e": -1.87, "bader_charges_e": {"C1": 0.03, "C5": 0.14, "O6": -1.09, "C7": -0.25, "C9": 0.26, "C10": 0.03, "O14": -1.1, "N15": -0.81, "N18": -0.75}, "work_function_eV": {"clean": 4.84, "with_it": 3.48}, "d_band_centre_of_the_bonded_atoms_when_clean_eV": -0.21, "largest_move_of_a_slab_atom_Å": 0.14, "wavenumbers_cm-1": "89i 107 124 138 154 185 204 213 223 242 247 268 304 323 373 385 393 403 453 479 487 524 540 568 651 677 769 835 890 903 970 998 1008 1018 1022 1088 1102 1160 1171 1196 1313 1339 1345 1348 1409 1413 1422 1426 1556 2855 2880 2946 2965 3011 3015 3027 3228 3336 3356 3359", "structure_Å": "C1 0.00 0.00 3.23; H2 0.98 0.47 3.36; H3 0.16 -1.06 2.99; H4 -0.55 0.07 4.19; C5 -0.75 0.69 2.12; O6 -2.04 -0.01 1.88; C7 -0.82 2.17 2.14; H8 0.00 2.59 2.72; C9 -1.99 3.06 2.07; C10 -2.15 4.06 3.20; H11 -1.20 4.59 3.37; H12 -2.92 4.80 2.95; H13 -2.44 3.54 4.14; O14 -3.22 2.44 1.74; N15 -5.16 -0.91 2.02; H16 -5.53 -1.46 2.80; H17 -2.63 -0.10 2.67; N18 -5.47 0.49 2.16; H19 -4.73 1.02 2.65; H20 -6.37 0.64 2.64; Mo(s) -0.02 1.07 0.11; Mo(s) -1.89 -1.48 0.01; Mo(s) -2.89 1.06 0.03; Mo(s) -1.01 3.61 0.10; Mo(s) -3.83 3.63 0.09; Mo(s) -4.65 -1.56 0.13; Mo(s) -5.67 1.08 0.01"}}, "notes_on_the_results": {"doubts": ["The minimum just before the top, with the reactants side by side, lies 0.23 eV below them apart, so the barrier from there is that much higher."]}, "run_times": ["a search for a fragment's poses with the learned potential PET-MAD (78 atoms): 372 s on 16 vCPUs (AMD EPYC).", "a search for a step's saddles with the learned potential PET-MAD (84 atoms): 1,935 s on 16 vCPUs (Intel Xeon).", "rev-vdW-DF2 search for a saddle and its ends in our DFT code, with the learned potential PET-MAD choosing the steps (84 atoms): 676 s on 16 vCPUs (AMD EPYC).", "rev-vdW-DF2 relaxation of a slab in our DFT code (64 atoms): 29 s on 16 vCPUs (AMD EPYC).", "rev-vdW-DF2 single point on a slab in our DFT code, with a search for lower electronic states, 3 runs (64 to 84 atoms): 20 to 354 s each on 16 vCPUs (AMD EPYC).", "r²SCAN+rVV10 single point on a slab in our DFT code, with a search for lower electronic states, 2 runs (64 to 84 atoms): 166 to 200 s each on 16 vCPUs (AMD EPYC).", "optB88-vdW single point on a slab in our DFT code, with a search for lower electronic states, 2 runs (64 to 84 atoms): 41 to 58 s each on 16 vCPUs (AMD EPYC).", "RPBE single point on a slab in our DFT code, with a search for lower electronic states, 2 runs (64 to 84 atoms): 44 to 45 s each on 16 vCPUs (AMD EPYC).", "searches for saddles and their ends with a learned potential, and not DFT (84 atoms): 8 s on one shared H100.", "rev-vdW-DF2 force constants of an adsorbate by finite differences in our DFT code, 4 runs (84 atoms): 512 to 1,194 s each on 16 vCPUs (AMD EPYC, Intel Xeon)."]}